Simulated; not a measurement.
{"formula": "Na2LiTl3I6", "space_group": "C2/m", "property": "orbital make-up of the electronic states", "method": {"name": "r²SCAN+rVV10, with Löwdin's projections of the states", "program": "our DFT code", "known_error": "In our tests on 61 crystals, our DFT code and VASP agreed within 0.05 eV on a centre and 1 point on a share nine times in ten, but another choice of orbitals often changes a share by 10 to 60% of itself, and typically moves a centre by 0.1 eV, or by 0.3 for an early metal's d and 0.7 for a metal's p."}, "notes": ["Our DFT code projects the states on free atoms' orbitals, made orthogonal by Löwdin's method, and our own script averages over energy, so counts and shares are approximate.", "A shell's centre is the mean energy of the middle 80% of its filled states, over all its element's atoms, and its marks are the means around their 10% and 90% points. Its count includes its share of the bonds, so a formally empty shell has one too.", "Energies are from the valence-band top, and states are counted down to −17 eV. A shell may have gaps between its marks, so its centre is a mean and needn't be a level. Weight in a distant band can pull a mark far out, and the centre too.", "The shares of the highest filled and the lowest empty state are means over any states that are degenerate with them. Those within 0.3 eV can differ, since a flatter band nearby can outweigh that state.", "The rest of the states lies in shells that aren't named, such as most elements' outer s, or in no orbital, as between the atoms. Most metals' empty p shells aren't projected on, so their neighbours' counts and shares take in part of that weight.", "These states are calculated without spin–orbit coupling, which would split I 5p and Tl 6p.", "The remaining notes are on the crystal's structure and ground state.", "Without spin–orbit coupling, the gap in r²SCAN+rVV10 of a halide of Tl or Pb is typically about 10% too narrow.", "With spin–orbit coupling a gap in r²SCAN+rVV10 is usually too narrow, so it needn't be nearer the real one than the gap without."], "values": {"filled_shells": {"Tl 6s": {"electrons_per_atom": 2.0, "centre_eV": -4.32, "lower_mark_eV": -5.2, "upper_mark_eV": -0.8}, "Tl 6p": {"electrons_per_atom": 0.9, "centre_eV": null, "lower_mark_eV": null, "upper_mark_eV": -1.5}, "I 5p": {"electrons_per_atom": 5.5, "centre_eV": -1.84, "lower_mark_eV": -3.2, "upper_mark_eV": -0.9}}, "shares_within_0.3_eV_of_the_valence_band_top_percent": {"I 5p": 76, "Tl 6s": 22, "Tl 6p": 1, "the rest": 1}, "shares_within_0.3_eV_of_the_conduction_band_bottom_percent": {"Tl 6p": 70, "I 5p": 13, "the rest": 16}, "shares_of_the_highest_filled_state_percent": {"I 5p": 77, "Tl 6s": 22, "the rest": 1}, "shares_of_the_lowest_empty_state_percent": {"Tl 6p": 71, "I 5p": 13, "the rest": 16}}, "structure": {"cell": {"a": 7.964, "b": 13.714, "c": 8.359, "beta": 108.43}, "sites": [["Na", "4g", 0, 0.3351, 0], ["Li", "2a", 0, 0, 0], ["Tl", "2d", 0, 0.5, 0.5], ["Tl", "4h", 0, 0.1728, 0.5], ["I", "4i", 0.2476, 0, 0.7749], ["I", "8j", 0.2309, 0.1601, 0.2135]], "relaxed_in": "r²SCAN+rVV10", "starting_structure": "a calculated one from the Alexandria database"}, "ground_state": {"method": "r²SCAN+rVV10", "program": "our DFT code", "energy_above_hull_meV_per_atom": 24, "magnetic_order": "none"}, "notes_on_the_results": {"notes": ["Part of Tl 6p lies far down, among the s bands, which pull its lower mark down to −12.1 eV, and can pull its centre too, which comes out at −3.79 eV, so neither is given as a value."]}, "run_times": {"this_property": ["Our DFT code, r²SCAN+rVV10 single point with density of states (12 atoms, 4×4×4 k-mesh, 567-point k-mesh for the density of states): 90 s on 16 vCPUs (Intel Xeon)."]}}